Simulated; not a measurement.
{"formula": "Y2PdCu", "space_group": "P2_1/m", "property": "relaxed structure and formation energy", "method": {"name": "r²SCAN", "program": "dft", "known_error": "On alloys and other crystals with few anions or none in our tests, it missed measured formation enthalpies by 0.05 eV per atom and volumes by 1.5% on average. Its competing phases and elements may have used one too. Put on one zero, their energies agreed within 0.13 meV per atom in nine of ten, but about one magnetic run in fifty ended in another state."}, "notes": ["A learned potential took the relaxation's first steps, and DFT finished it. No distortion of lower symmetry was looked for, except any that an order of spins or orbitals brings, so the crystal may be unstable against one.", "The hull is built from a list of measured and predicted phases of these elements, in the same method. Most of those were relaxed by a learned potential and then loosely by DFT, which in a few left the potential's cell as it was.", "In our tests the cohesive energies of 22 transition metals missed by 0.4 eV per atom on average, and a compound carries its elements' errors in proportion.", "The states at the Fermi level are averaged over about 0.1 eV.", "A label such as Y1 counts that element's sites, in the structure's order.", "The formation energy is relative to hcp Y (ferromagnetic in r²SCAN, unlike the real metal; the moments lower it by about 40 meV per atom), fcc Pd (ferromagnetic in r²SCAN, unlike the real metal; the moments lower it by about 10 meV per atom) and fcc Cu."], "caution": "Some of these results are doubtful; see the notes after them.", "structure": {"cell": {"a": 5.513, "b": 4.514, "c": 7.529, "beta": 110.07}, "sites": [["Y", "2e", 0.2227, 0.25, 0.4302], ["Y", "2e", 0.2232, 0.25, 0.9316], ["Pd", "2e", 0.6548, 0.25, 0.7871], ["Cu", "2e", 0.6532, 0.25, 0.29]], "relaxed_in": "r²SCAN", "before_relaxation": {"source": "a calculated one from the Open Quantum Materials Database", "space_group": "P2_1/m", "cell": {"a": 5.557, "b": 4.518, "c": 7.518, "beta": 109.84}, "sites": [["Y", "2e", 0.2205, 0.25, 0.4296], ["Y", "2e", 0.2212, 0.25, 0.9314], ["Pd", "2e", 0.6559, 0.25, 0.7871], ["Cu", "2e", 0.6558, 0.25, 0.2905]]}}, "values": {"formation_energy_eV_per_atom": -0.591, "energy_above_hull_meV_per_atom": 0, "cohesive_energy_eV_per_atom": 4.65, "band_gap_eV": 0.0, "states_at_fermi_level_per_eV_per_atom": 0.55, "unenhanced_sommerfeld_coefficient_mJ_per_K2_per_mol_of_atoms": 1.29, "density_g_per_cm3": 6.56, "volume_Å3_per_atom": 22.0, "magnetic_order": "none", "dimensions_of_bonding": 3, "is_polar": false, "nearest_neighbours_Å": {"Pd–Cu": 2.76, "Y–Cu": 2.91}, "neighbours": {"Y1": "4 Cu (1 at 2.91, 1 at 2.95 and 2 at 3.00 Å), 3 Pd (1 at 2.92 and 2 at 3.00 Å) and 8 Y at 3.65 to 3.77 Å", "Y2": "3 Cu (1 at 2.92 and 2 at 3.02 Å), 4 Pd (2 at 2.94 and 2 at 3.01 Å) and 8 Y at 3.65 to 3.77 Å", "Pd": "2 Cu at 2.76 Å and 7 Y at 2.92 to 3.01 Å", "Cu": "2 Pd at 2.76 Å and 7 Y at 2.91 to 3.02 Å"}, "lowest_mixture_of_other_formulas": [{"formula": "Y3Pd2Cu", "space_group": "P2_1/m", "share_of_atoms": 0.75, "formation_energy_eV_per_atom": -0.699, "structure_is_by_analogy": true}, {"formula": "YCu", "space_group": "Pnma", "share_of_atoms": 0.25, "formation_energy_eV_per_atom": -0.242, "structure_is_from": "the Materials Project"}], "energy_above_that_mixture_meV_per_atom": -6}, "notes_on_the_results": {"notes": ["Learned potentials relaxed some other structures of this formula and put them higher, and DFT didn't calculate them, so one may still be lower. The nearest is in space group Fm-3m, and is estimated to lie about 35 meV per atom higher.", "The relaxed crystal is itself among the listed phases, one from OQMD.", "No lower state came from starting with parallel or opposed spins."]}, "run_times": {"relaxation_and_ground_state": ["The learned potential PET-MAD, first guess at the structure, which DFT may not use (8 atoms): 12 s on 4 vCPUs (AMD EPYC).", "r²SCAN single point, 8 runs (8 atoms): from 12 s (200 k-points, light settings) to 46 s (200 k-points, spin-polarised, light settings) on 4 vCPUs (AMD EPYC), summing to 3.7 min.", "r²SCAN single point, 3 runs: from 14 s (8 atoms, 490 k-points) to 16 s (16 atoms, 100 k-points, spin-polarised, light settings) on 16 vCPUs (AMD EPYC), summing to 45 s.", "r²SCAN relaxation, 2 runs (8 atoms): 11 s (210 k-points, 5 steps) and 17 s (490 k-points, 4 steps) on 16 vCPUs (AMD EPYC).", "r²SCAN single point with band energies (8 atoms, 240 k-points, bands at 356 k-points): 15 s on 16 vCPUs (AMD EPYC).", "Together these used 39 vCPU-minutes."]}}